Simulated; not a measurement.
{"formula": "CaMgGe2O6", "space_group": "C2/c", "property": "Seebeck coefficient against doping and temperature", "of": {"carriers": "electrons"}, "method": {"name": "Boltzmann equation at a constant relaxation time, on r²SCAN's bands with spin–orbit coupling", "program": "The DFT code and BoltzTraP2 26.3.1"}, "notes": ["BoltzTraP2 interpolated the bands from 196 k-points that symmetry leaves distinct, and misses further points near the edges by about 2 meV.", "Each mass is that of one parabolic band with as many electrons and the same conductivity or Seebeck coefficient.", "The values without an axis are for grains of all orientations side by side. In so low a symmetry the axes are the conductivity's principal ones, which are found anew at each doping and temperature.", "While one sign of carrier conducts, the coefficient depends on how the relaxation time changes with energy, and not on its length. The second set of values has scattering in proportion to the density of states, which in doped crystals missed measurements by more, nearly always falling short, and sometimes had the wrong sign.", "The highest power factor is sought among the dopings of 10¹⁷ to 10²¹ per cm³ that give the coefficient the carriers' own sign, and leave the Fermi level within 0.5 eV of the gap.", "Doping only moves the Fermi level in the static crystal's bands, which is crude at 10²¹ per cm³. Phonon drag and polarons are left out, and whether the crystal can be so doped or so heated isn't calculated.", "The remaining notes are on the crystal's structure and ground state.", "The gap in r²SCAN is typically 20 to 30% too narrow, by our tests."], "caution": "Some of these results are doubtful; see the notes after them.", "values": {"net_doping_per_cm3": [1e+18, 1e+19, 1e+20, 1e+21], "seebeck_coefficient_microvolt_per_K": {"300 K": [-377, -189, -57, null], "600 K": [-468, -273, -107, null], "900 K": [-522, -325, -146, null]}, "seebeck_coefficient_with_scattering_by_density_of_states_microvolt_per_K": {"300 K": [-327, -147, -34, null], "600 K": [-417, -225, -70, null], "900 K": [-469, -274, -102, null]}, "seebeck_coefficient_by_axis_microvolt_per_K": {"best conducting": {"300 K": [-377, -189, -57, null], "600 K": [-468, -274, -108, null], "900 K": [-522, -326, -147, null]}, "second": {"300 K": [-377, -189, -57, null], "600 K": [-467, -273, -106, null], "900 K": [-521, -325, -145, null]}, "third": {"300 K": [-377, -189, -57, null], "600 K": [-467, -273, -106, null], "900 K": [-521, -325, -146, null]}}, "conductivity_over_relaxation_time_1e18_per_ohm_m_s": {"300 K": [0.068, 0.68, 6.3, null], "600 K": [0.066, 0.65, 6.2, null], "900 K": [0.063, 0.63, 6.0, null]}, "conductivity_over_relaxation_time_by_axis_1e18_per_ohm_m_s": {"best conducting": {"300 K": [0.071, 0.71, 6.7, null], "600 K": [0.069, 0.69, 6.6, null], "900 K": [0.067, 0.67, 6.4, null]}, "second": {"300 K": [0.069, 0.68, 6.3, null], "600 K": [0.066, 0.66, 6.2, null], "900 K": [0.064, 0.63, 6.0, null]}, "third": {"300 K": [0.065, 0.64, 6.0, null], "600 K": [0.062, 0.62, 5.8, null], "900 K": [0.06, 0.6, 5.7, null]}}, "fermi_level_above_the_conduction_band_bottom_eV": {"300 K": [-0.05, 0.02, 0.18, null], "600 K": [-0.15, -0.02, 0.17, null], "900 K": [-0.28, -0.09, 0.15, null]}, "conductivity_mass_in_electron_masses": {"300 K": [0.41, 0.42, 0.45, null], "600 K": [0.43, 0.43, 0.45, null], "900 K": [0.44, 0.45, 0.47, null]}, "seebeck_mass_in_electron_masses": {"300 K": [0.4, 0.41, 0.42, null], "600 K": [0.41, 0.41, 0.42, null], "900 K": [0.41, 0.42, 0.42, null]}, "highest_power_factor_over_relaxation_time_1e10_W_per_m_K2_s": {"300 K": 2.6, "600 K": 7.2, "900 K": 13}, "doping_at_that_power_factor_per_cm3": {"300 K": 2e+19, "600 K": 6e+19, "900 K": 1e+20}, "seebeck_coefficient_at_that_power_factor_microvolt_per_K": {"300 K": -130, "600 K": -134, "900 K": -136}, "gap_of_these_bands_eV": 4.06}, "structure": {"cell": {"a": 10.124, "b": 8.95, "c": 5.432, "beta": 105.28}, "sites": [["Ca", "4e", 0, 0.1949, 0.25], ["Mg", "4e", 0, 0.5886, 0.25], ["Ge", "8f", 0.2156, 0.0991, 0.7727], ["O", "8f", 0.1081, 0.4089, 0.1333], ["O", "8f", 0.1355, 0.2633, 0.6591], ["O", "8f", 0.1411, 0.0286, 0.0144]], "relaxed_in": "r²SCAN", "starting_structure": "a calculated one from the Materials Cloud three-dimensional crystals database, as copied in the data set Massive Atomic Diversity"}, "ground_state": {"method": "r²SCAN", "program": "dft", "energy_above_hull_meV_per_atom": 0, "magnetic_order": "none"}, "notes_on_the_results": {"notes": ["The bands have a gap of 4.06 eV, against a gap of 4.06 eV without spin–orbit coupling.", "Within 0.3 eV of their bottom, the conduction bands have minima at Γ (one valley).", "A null Seebeck coefficient at one doping is where the Fermi level would lie over 0.5 eV beyond the gap, which wasn't calculated."], "on_the_method": {"known_error": "In our only tests with gaps over 1 eV in r²SCAN, on three oxides and TiCoSb, whose gaps reach 2.2 eV, it fell short of all 14 measured coefficients, typically by a third."}}, "run_times": {"this_property": ["r²SCAN+SOC single point with band energies, 3 runs (20 atoms, 48 k-points): from 34 s (bands at 55 k-points) to 63 s (bands at 135 k-points) on 16 vCPUs (AMD EPYC), summing to 2.2 min.", "BoltzTraP2, band interpolation and Boltzmann transport (20 atoms, 12 bands, 196 irreducible k-points): 6 s on 4 vCPUs (AMD EPYC).", "BoltzTraP2, band interpolation and search for valleys (20 atoms, 12 bands, 196 irreducible k-points): 3 s on 4 vCPUs (AMD EPYC).", "Together these used 37 vCPU-minutes."]}}